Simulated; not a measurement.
{"formula": "Ca2CuAu3Al4", "space_group": "P-4m2", "property": "Mössbauer parameters", "of": {"nucleus": "197Au"}, "method": {"name": "r²SCAN", "program": "dft", "known_error": "Those of linear gold(I) were 11 to 38% too small, and those of square-planar gold(III) up to 1.9 mm/s off, most of all where the measured one is near zero."}, "notes": ["Spin–orbit coupling is left out, which can move the gradients at and beside Au. In our tests it moved some heavy elements' by next to nothing, and Bi's in Bi₂Se₃ by over half.", "The line was fitted to shifts from −1.47 to +2.45 mm/s, so one outside that range may be further off."], "values": {"sites": {"Au1": {"isomer_shift_mm_per_s": null, "quadrupole_splitting_mm_per_s": 0.4, "Vzz_1e21_V_per_m2": 3.78, "asymmetry": 0, "Vzz_axis": "along c"}, "Au2": {"isomer_shift_mm_per_s": null, "quadrupole_splitting_mm_per_s": null}}}, "structure": {"cell": {"a": 4.298, "c": 10.582}, "sites": [["Ca", "2g", 0, 0.5, 0.2454], ["Cu", "1a", 0, 0, 0], ["Au", "1b", 0.5, 0.5, 0], ["Au", "2g", 0, 0.5, 0.6375], ["Al", "1c", 0.5, 0.5, 0.5], ["Al", "1d", 0, 0, 0.5], ["Al", "2g", 0, 0.5, 0.8764]], "relaxed_in": "r²SCAN", "starting_structure": "a calculated one from the Alexandria database"}, "ground_state": {"method": "r²SCAN", "program": "dft", "energy_above_hull_meV_per_atom": 33, "magnetic_order": "none"}, "notes_on_the_results": {"notes": ["The parameters are for atoms at rest. Velocities are for the γ ray of 77.3 keV. The splitting has the sign of eQVzz, for the ground level's tabulated quadrupole moment Q of +547 mb (Stone, IAEA, INDC(NDS)-0833, 2021). A site's number counts its element's sites in the structure's order.", "At Au1 the isomer shift comes out as +5.12 mm/s.", "At Au2 the isomer shift comes out as +5.87 mm/s.", "At Au2 the calculation gives a quadrupole splitting of +0.02 mm/s, from Vzz = +0.23 at right angles to c and η = 0.47 (a coarser mesh of k-points changes it by 0.03 mm/s), with Vzz in 10²¹ V/m². The mesh changes the quadrupole splitting by more than its size, so it isn't given as a value.", "By Löwdin's projections in the DFT code, Au1's d orbitals hold 9.59 electrons, and dxy + dx²−y² − (dxz + dyz)/2 − dz² is −0.01, with z along the axis of Vzz; Au2's d orbitals hold 9.57 electrons, and dxy + dx²−y² − (dxz + dyz)/2 − dz² is 0.00, with z along the axis of Vzz. These counts move charge from anions to cations, so they compare only between sites with like neighbours, and to about 0.03 electron. A positive imbalance makes Vzz more positive, but uneven p orbitals, which aren't counted, often outweigh it.", "The isomer shift is against a source in Pt, from the density at the nucleus by a straight line that is fitted to the measured shifts of 12 sites. It misses those by nearly a fifth of their range, so the shift isn't given as a value."]}, "run_times": {"this_property": ["r²SCAN single point with electric field gradients (10 atoms, 1,960 k-points): 2.3 min on 4 vCPUs (Intel Xeon).", "r²SCAN single point with electric field gradients on a coarser k-mesh as a check (10 atoms, 968 k-points): 56 s on 4 vCPUs (Intel Xeon).", "r²SCAN single point (10 atoms, 432 k-points): 30 s on 4 vCPUs (AMD EPYC).", "Together these used 15 vCPU-minutes."]}}